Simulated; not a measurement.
{"formula": "LiNbO2", "space_group": "P6_3/mmc", "property": "elastic stiffness", "method": {"name": "r²SCAN, from the stresses under strains of about 1% with the atoms relaxed, at 0 K", "program": "dft", "known_error": "In our tests of r²SCAN on semiconductors and insulators without moments, the bulk modulus was typically 6% from the measured one (167 crystals), and the shear modulus 4%, mostly too high (57)."}, "notes": ["The constants are the independent ones, in Voigt's notation, with x along a and y in the plane of a and b.", "The first three moduli are a polycrystal's, as Hill's means of Reuss's and Voigt's bounds, and they give the sound speeds and the Debye temperature. The hydrostatic bulk modulus is a single crystal's, in the limit of zero pressure. The minimum conductivity is Cahill's estimate of what vibrations alone would carry in the same solid fully disordered, at high temperature, and isn't the crystal's.", "An elastically stable crystal can still have unstable vibrations.", "The remaining notes are on the crystal's structure and ground state.", "The gap in r²SCAN is typically 20 to 30% too narrow, by our tests."], "values": {"bulk_modulus_GPa": 167, "shear_modulus_GPa": 111, "young_modulus_GPa": 273, "poisson_ratio": 0.23, "elastically_stable": true, "elastic_constants_GPa": {"C11": 451, "C12": 123, "C13": 41.8, "C33": 263, "C44": 64.6}, "density_g_per_cm3": 5.75, "hydrostatic_bulk_modulus_GPa": 158, "bulk_modulus_bounds_GPa": [158, 175], "shear_modulus_bounds_GPa": [99.5, 123], "universal_anisotropy_index": 1.3, "bulk_over_shear_modulus": 1.5, "young_moduli_along_x_y_z_GPa": [414, 414, 257], "linear_compressibilities_along_x_y_z_per_TPa": [1.5, 1.5, 3.33], "longitudinal_sound_speed_km_per_s": 7.4, "transverse_sound_speed_km_per_s": 4.4, "mean_sound_speed_km_per_s": 4.87, "debye_temperature_K": 684, "minimum_lattice_thermal_conductivity_W_per_m_K": 2.0}, "structure": {"cell": {"a": 2.903, "c": 10.436}, "sites": [["Li", "2a", 0, 0, 0], ["Nb", "2c", "1/3", "2/3", 0.25], ["O", "4f", "1/3", "2/3", 0.6232]], "relaxed_in": "r²SCAN", "starting_structure": "a measured one from the Crystallography Open Database"}, "ground_state": {"method": "r²SCAN", "program": "dft", "energy_above_hull_meV_per_atom": 0, "magnetic_order": "none"}, "run_times": {"this_property": ["r²SCAN relaxation in a fixed cell for the elastic constants, 3 runs (8 atoms, 300 k-points): from 9 s (1 step) to 17 s (3 steps) on 4 vCPUs (Intel Xeon), summing to 42 s.", "r²SCAN relaxation in a fixed cell for the elastic constants, 2 runs (8 atoms, 300 k-points, 5 steps): 13 to 15 s each on 16 vCPUs (AMD EPYC).", "Together these used 10 vCPU-minutes."]}}